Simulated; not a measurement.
{"formula": "MgZnGa", "space_group": "C2/m", "property": "electric field gradients and quadrupole couplings", "method": {"name": "r²SCAN", "program": "dft", "known_error": "In our tests on 74 crystals, 83 quadrupole couplings of various elements lay typically 10% from the measured ones, and within 25% four times in five, though small ones can be far off."}, "notes": ["The gradients are for atoms at rest. Vzz is the tensor's principal value of largest size. A coupling is the size of eQVzz/h, for the isotope's tabulated quadrupole moment Q (Stone, IAEA, INDC(NDS)-0833, 2021)."], "caution": "Some of these results are doubtful; see the notes after them.", "structure": {"cell": {"a": 10.11, "b": 4.242, "c": 6.534, "beta": 131.62}, "sites": [["Mg", "4i", 0.0448, 0, 0.2963], ["Zn", "4i", 0.338, 0, 0.2935], ["Ga", "4i", 0.3369, 0, 0.8798]], "relaxed_in": "r²SCAN", "starting_structure": "a calculated one from the Alexandria database"}, "values": {"sites": {"Mg": {"Vzz_1e21_V_per_m2": 0.25, "asymmetry": 0.7, "isotope": "25Mg", "quadrupole_coupling_size_MHz": 1.18, "highest_NQR_line_MHz": 0.329}, "Zn": {"Vzz_1e21_V_per_m2": 3.73, "asymmetry": 0.28, "isotope": "67Zn", "quadrupole_coupling_size_MHz": 11.0, "highest_NQR_line_MHz": 3.25}, "Ga": {"Vzz_1e21_V_per_m2": 5.6, "asymmetry": 0.2, "Vzz_axis": "towards a neighbouring Zn", "isotope": "69Ga", "quadrupole_coupling_size_MHz": 23.2, "highest_NQR_line_MHz": 11.7}}}, "ground_state": {"method": "r²SCAN", "program": "dft", "energy_above_hull_meV_per_atom": 37, "magnetic_order": "none"}, "notes_on_the_results": {"notes": ["By Löwdin's projections, Ga's p orbital along the axis of Vzz holds 1.02 electrons, and the two across it 1.15 each on average. These counts move charge from anions to cations, so they compare only between sites with like neighbours, and to about 0.03 electron. In our tests an imbalance of under 0.2 electron followed the gradient poorly.", "At Mg and Zn, a coarser mesh of k-points may change the gradient by up to a quarter, or by 0.04 × 10²¹ V/m² where it is small."]}, "run_times": {"this_property": ["r²SCAN single point with electric field gradients, 2 runs (6 atoms): 13 s (1,792 k-points) and 27 s (4,200 k-points) on 16 vCPUs (AMD EPYC).", "r²SCAN single point (6 atoms, 900 k-points): 37 s on 4 vCPUs (AMD EPYC).", "Together these used 13 vCPU-minutes."]}}